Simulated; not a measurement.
{"formula": "ZrSnS3", "space_group": "Pnma", "property": "the electronic and static permittivities, Born charges and optical vibrations at Γ", "method": {"name": "the dielectric response, starting from the crystal as relaxed in r²SCAN0", "program": "our DFT code", "run_in": "r²SCAN0", "by_quantity": ["birefringence: r²SCAN0, of the electrons alone, at long wavelengths; in size", "refractive index: r²SCAN0, of the electrons alone, at long wavelengths"], "in_general": "Perturbation theory gives the electronic permittivity and, except in most magnets, the Born charges. Where it can't take the ground state's functional, another stands in. Harmonic vibrations give the ions' part. Against measurements, r²SCAN's electronic permittivity was typically 5% off (HSE06's 2%), at worst 31% high or 66% low, and the top frequency 3%. Across 120 crystals, r²SCAN's static permittivity was typically 4% off below 20, and 21% above. Our DFT code gives the electrons' response and force constants. A repeat uses VASP. Our own scripts take slopes where runs give only forces or Berry phases, impose symmetry and sum rules, find the modes, and apply Gonze and Lee's formulas.", "caveats": ["Our DFT code calculated the response to a field and the vibrations at Γ by perturbation theory in r²SCAN0, for the relaxed crystal. The force constants come from a coarser k-mesh than usual, and are corrected by the change that r²SCAN shows between the two. The field's k-mesh was a little too coarse. So the response is corrected by two thirds of the change that r²SCAN shows from that mesh to a converged one, since HSE06's electronic permittivity changed by about that share in our tests.", "Those differ slightly, which adds to the error of any difference between the runs, and can by itself fail a check."]}, "structure": {"cell": {"a": 9.426, "b": 3.73, "c": 14.259}, "sites": [["Zr", "4c", 0.1568, 0.25, 0.0508], ["Sn", "4c", 0.0557, 0.25, 0.6672], ["S", "4c", 0.0153, 0.25, 0.8957], ["S", "4c", 0.1762, 0.25, 0.4978], ["S", "4c", 0.2671, 0.25, 0.2128]], "relaxed_in": "r²SCAN0", "starting_structure": "a measured one from the Crystallography Open Database"}, "values": {"electronic_permittivity": 6.7, "static_permittivity": 18.1, "refractive_index": 2.589, "birefringence": 0.327, "lowest_optical_vibration_at_Γ_in_cm⁻¹": 28, "highest_vibration_at_Γ_without_the_longitudinal_shift_in_cm⁻¹": 347, "highest_vibration_at_Γ_with_the_longitudinal_shift_in_cm⁻¹": 350}, "notes_on_the_results": {"notes": ["Our DFT code calculated the response to a field and the vibrations at Γ by perturbation theory in r²SCAN0, for the relaxed crystal. The force constants come from a coarser k-mesh than usual, and are corrected by the change that r²SCAN shows between the two. The field's k-mesh was a little too coarse. So the response is corrected by two thirds of the change that r²SCAN shows from that mesh to a converged one, since HSE06's electronic permittivity changed by about that share in our tests. Uncorrected, its mean is 6.58.", "Electronic permittivity ε∞, with the ions held: 6.49 along a, 7.66 along b and 5.96 along c, with a mean of 6.70. Well below the gap and above the vibrations, the mean gives a refractive index of 2.589, and the birefringence is 0.327.", "Born charges in e, as means over directions: Zr +4.76 (principal values +2.27, +5.37 and +6.63), Sn +2.58 (principal values +1.95, +2.88 and +2.92), S1 −2.72 (principal values −3.24, −2.96 and −1.94), S2 −2.47 (principal values −3.59, −2.29 and −1.54), S3 −2.15 (principal values −2.71, −2.46 and −1.28).", "Static permittivity, with the ions free and the cell held: 12.7 along a, 27.7 along b and 13.7 along c, with a mean of 18.1. Of the 11.4 that the ions add to the mean, 5.96 comes from the vibration at 173 cm⁻¹ (kinetic energy 69% S and 27% Zr), 1.26 from that at 259 cm⁻¹ (71% S and 19% Zr) and 1.21 from that at 51 cm⁻¹ (47% Sn, 27% Zr and 25% S). The lowest vibration that adds 0.1 or more is at 30 cm⁻¹ (39% Sn, 32% Zr and 29% S), and adds 0.27. The polar vibrations' mean frequency, weighted by what each adds and taken over inverse squares, is 92 cm⁻¹.", "Optical vibrations at Γ, without the longitudinal shift, run from 28 to 347 cm⁻¹, and number 57. The lowest one's kinetic energy is 39% Sn, 31% Zr and 29% S, and the highest one's 64% S and 33% Zr. With the field that a long polar wave brings, the highest frequency in any direction is 350 cm⁻¹."]}, "run_times": {"this_calculation": ["Our DFT code, r²SCAN0 DFPT Γ-point phonons with their ground state (20 atoms, 10 k-points): 48 min on 32 vCPUs (Intel Xeon).", "Our DFT code, r²SCAN DFPT Γ-point phonons with their ground state, 2 runs (20 atoms): 78 s (10 k-points) and 4.6 min (60 k-points) on 16 vCPUs (Intel Xeon).", "Our DFT code, r²SCAN0 single point (20 atoms, 20 k-points): 43 s on 16 vCPUs (AMD EPYC).", "Our DFT code, r²SCAN0 DFPT permittivity and Born charges with their ground state (20 atoms, 20 k-points): 15 min on 32 vCPUs (AMD EPYC).", "Our DFT code, r²SCAN DFPT permittivity and Born charges with their ground state (20 atoms, 20 k-points): 67 s on 16 vCPUs (AMD EPYC).", "Our DFT code, r²SCAN DFPT permittivity and Born charges with their ground state (20 atoms, 60 k-points, further k-points of its own for the field's response): 39 s on 16 vCPUs (AMD EPYC).", "Together these used 36 vCPU-hours."]}}